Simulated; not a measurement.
{"title": "The residual resistivity of Ru (hcp) with Zr on sites of Ru, 6.2 for each 100 of all its sites", "composition, at.%": {"Ru": 93.8, "Zr": 6.2}, "the perfect crystal": "Ru (hcp), P6_3/mmc (194)", "series": ["The residual resistivity of Ru (hcp) with Zr on sites of Ru", "The residual resistivity of Ru (hcp) with defects, about 6 for each 100 of all the crystal's sites", "The residual resistivity of metals with Zr on sites of the host, about 6 for each 100 of all the crystal's sites"], "method": "The Kubo–Greenwood formula, summed by our own script on the levels and velocities of plane-wave PAW DFT in VASP 6.6.1, in r²SCAN, PBEsol and LDA, all on structures that PBEsol relaxed at 400 eV on 2×2×2 k-points. Each method has one self-consistent run on each cell, on 8 other inequivalent k-points, at 400 eV, with a Gaussian smearing of 0.1 eV and the PBE PAW datasets Zr_sv and Ru. The runs have no spin, and no moments were tried. A periodic cell conducts perfectly by itself, so each one's conductivity, as a mean over directions, was summed with an added scattering rate η of 0.1 to 0.5 eV (a Lorentzian's half width), and fitted to 1/(ρ + aη) + cη. The result is the cells' mean ρ, and the extrapolation is our own. The atoms are at rest, so it leaves out phonons, as well as grain boundaries, surfaces, spin–orbit coupling and localisation beyond the cell.", "structures found by": "Three supercells of different shapes each had 192 Ru sites. In each, 12 random Ru atoms were replaced by Zr. Each cell was shaken and relaxed on the learned potential PET-MAD, and PBEsol then relaxed its atoms and its cell. The disorder is frozen in, and wasn't annealed. We didn't calculate whether the crystal would hold so much, or would hold it in this form, so a real film may instead have other defects, clusters or a second phase.", "our tests": "We compared about 680 of our results with about 3 defects for each 100 sites, in PBEsol, with the dilute limit by another method and program, which they needn't match exactly. In hosts with ample carriers, about 530 defects with no spin gave a median of 0.99 times that limit, with four fifths between 0.78 and 1.22 times, and all between 0.3 and 2.5. Another 70 weak scatterers, whose limit is under 5 µΩ·cm, gave 0.8 to 2.3 times, and 34 that were run with spin 0.2 to 1.9. In semimetals and other hosts with few carriers, 46 gave 0.1 to 3.3 times. That leaves out the cases that we call unresolved and ten whose guests lay in another place, and no larger amount was compared. The functionals share these errors, so their spread is no bound on them.", "lab check": "This method narrowly passed its lab check on crystals. r²SCAN (or PBEsol, for three with moments) was off by a factor of 1.32 on average, where our limit for passing is 1.35, against the measured residual resistivities of 21 crystals with 2 to 26% of vacancies or solutes. It gave 0.6 to 1.3 times the measured value, but 3.5 times for one nitride whose perfect crystal is unstable. It put in the right order all ten pairs that differ only in amount, and whose measured values differ by over 20%. None had interstitials or exchanged atoms, and none was of NiAl, TiN, Ru, Mo, Rh or Ir.", "results": {"r²SCAN": {"the residual resistivity, in µΩ·cm": 27.6, "the same from each cell alone, µΩ·cm": [29.2, 27.3, 26.4], "the same from η of 0.2 to 0.6 eV, µΩ·cm": 29.2, "the same for the perfect crystal, which should give zero, µΩ·cm": 0.3, "states at the Fermi level, per eV and atom": 0.8, "the perfect crystal's states there": 0.83}, "PBEsol": {"the residual resistivity, in µΩ·cm": 27.4, "the same from each cell alone, µΩ·cm": [28.8, 27.1, 26.3], "the same from η of 0.2 to 0.6 eV, µΩ·cm": 29.0, "the same for the perfect crystal, which should give zero, µΩ·cm": 0.3, "states at the Fermi level, per eV and atom": 0.83, "the perfect crystal's states there": 0.85}, "LDA": {"the residual resistivity, in µΩ·cm": 27.5, "the same from each cell alone, µΩ·cm": [28.7, 27.4, 26.4], "the same from η of 0.2 to 0.6 eV, µΩ·cm": 29.0, "the same for the perfect crystal, which should give zero, µΩ·cm": 0.3, "states at the Fermi level, per eV and atom": 0.83, "the perfect crystal's states there": 0.86}}, "the methods' range, as % of their mean": 1, "the resistivity over the number of defects for each 100 of all the sites, µΩ·cm": {"r²SCAN": 4.4, "PBEsol": 4.4, "LDA": 4.4}, "each element's rough share of the states at the Fermi level within the atoms' spheres, in r²SCAN, %": {"Ru": 97, "Zr": 3}, "the relaxed cells, in PBEsol": {"density, g/cm³": 12.2, "the perfect crystal's density, g/cm³": 12.7, "swelling over the perfect crystal with as many sites, % by volume (unsure by 0.5 points or more)": 3.2, "the largest principal strain of any cell against the perfect crystal, at equal volumes, % (unsure by up to 2 points)": 0.4, "rms move of the atoms from their sites, Å": 0.07, "shortest and typical distance from an atom of the first element to the nearest of the second, Å": {"Zr–Zr": [2.84, 3.55], "Zr–Ru": [2.59, 2.66], "Ru–Ru": [2.53, 2.6]}}, "the first cell": {"vectors, Å": [[5.421, -9.392, -8.597], [10.831, -0.001, 8.591], [-5.414, -9.383, 8.591]], "atoms, Å": [["Zr", -0.01, -12.55, 5.39], ["Zr", 5.43, -12.55, 1.17], ["Zr", 5.43, -10.92, -1.17], ["Zr", 4.09, -10.16, 9.66], ["Zr", 5.4, -6.21, -1.11], ["Zr", 9.48, -10.21, 1.17], ["Zr", 9.5, -8.56, -1.17], ["Zr", 2.72, -15.66, -1.09], ["Zr", 6.79, -3.9, 3.23], ["Zr", 1.37, -8.7, -1.07], ["Zr", 10.79, -6.19, 7.49], ["Zr", -1.37, -3.91, 3.2], ["Ru", 1.33, -14.86, 1.1], ["Ru", 2.73, -15.66, 3.16], ["Ru", 0.0, -12.53, 1.11], ["Ru", 1.39, -13.29, 3.18], ["Ru", 1.42, -13.25, 7.59], ["Ru", -1.38, -10.13, 5.35], ["Ru", 0.01, -10.91, 7.55], ["Ru", -2.72, -7.88, 5.31], ["Ru", -1.31, -8.64, 7.54], ["Ru", 2.71, -17.25, 1.11], ["Ru", 4.08, -17.99, 3.23], ["Ru", 4.09, -14.88, 5.39], ["Ru", 5.46, -15.57, 7.53], ["Ru", 2.67, -12.53, 1.05], ["Ru", 4.04, -13.32, 3.3], ["Ru", 2.76, -12.51, 5.37], ["Ru", 4.09, -13.29, 7.52], ["Ru", 1.36, -10.22, 1.15], ["Ru", 2.72, -10.98, 3.26], ["Ru", 1.38, -10.13, 5.36], ["Ru", 2.69, -10.96, 7.44], ["Ru", 1.32, -10.17, 9.69], ["Ru", 2.71, -10.89, 11.87], ["Ru", -0.02, -7.85, 1.19], ["Ru", 1.37, -8.62, 3.22], ["Ru", 0.0, -7.83, 5.39], ["Ru", 1.37, -8.61, 7.52], ["Ru", 0.01, -7.82, 9.66], ["Ru", 1.38, -8.61, 11.78], ["Ru", -1.34, -5.5, 5.34], ["Ru", 0.07, -6.27, 7.52], ["Ru", 4.08, -14.92, 1.13], ["Ru", 5.43, -15.63, 3.21], ["Ru", 2.68, -12.51, -3.18], ["Ru", 4.04, -13.3, -1.14], ["Ru", 6.79, -14.88, 5.38], ["Ru", 8.13, -15.65, 7.5], ["Ru", 6.82, -13.33, 3.3], ["Ru", 5.44, -12.54, 5.35], ["Ru", 6.79, -13.3, 7.5], ["Ru", 5.46, -12.56, 9.65], ["Ru", 6.78, -13.27, 11.79], ["Ru", 4.01, -10.16, -3.31], ["Ru", 3.99, -10.11, 1.14], ["Ru", 5.41, -10.91, 3.31], ["Ru", 4.05, -10.16, 5.41], ["Ru", 5.45, -10.97, 7.46], ["Ru", 5.45, -10.97, 11.88], ["Ru", 2.71, -7.79, -3.29], ["Ru", 4.06, -8.58, -1.09], ["Ru", 2.73, -7.78, 1.13], ["Ru", 4.06, -8.6, 3.29], ["Ru", 2.7, -7.82, 5.36], ["Ru", 4.07, -8.58, 7.48], ["Ru", 2.69, -7.78, 9.67], ["Ru", 4.08, -8.57, 11.87], ["Ru", 8.13, -17.21, 5.37], ["Ru", 9.49, -17.98, 7.5], ["Ru", 1.37, -5.47, 1.15], ["Ru", 2.71, -6.25, 3.27], ["Ru", 1.35, -5.49, 5.34], ["Ru", 2.72, -6.27, 7.51], ["Ru", 6.81, -14.93, 1.07], ["Ru", 8.13, -15.66, 3.24], ["Ru", 0.03, -3.12, 1.02], ["Ru", 1.4, -3.91, 3.22], ["Ru", 5.43, -12.52, -3.26], ["Ru", 6.83, -13.38, -1.13], ["Ru", 9.48, -14.89, 9.64], ["Ru", 0.0, -15.65, 3.23], ["Ru", 8.14, -12.52, 5.41], ["Ru", 9.48, -13.32, 7.51], ["Ru", 8.13, -12.5, 9.64], ["Ru", -1.39, -13.31, 3.14], ["Ru", 6.75, -10.09, 1.14], ["Ru", 8.07, -11.0, 3.3], ["Ru", 6.79, -10.14, 5.4], ["Ru", 8.13, -10.95, 7.52], ["Ru", 6.84, -10.18, 9.67], ["Ru", 8.15, -10.96, 11.82], ["Ru", 6.78, -10.16, 13.96], ["Ru", -2.7, -10.94, 7.49], ["Ru", 5.42, -7.86, -3.3], ["Ru", 6.78, -8.58, -1.06], ["Ru", 5.4, -7.86, 1.14], ["Ru", 6.78, -8.6, 3.28], ["Ru", 5.42, -7.82, 5.37], ["Ru", 6.76, -8.61, 7.53], ["Ru", 5.46, -7.79, 9.68], ["Ru", 6.76, -8.62, 11.79], ["Ru", 5.45, -7.8, 13.97], ["Ru", -4.1, -8.65, 7.5], ["Ru", 3.99, -5.52, -3.33], ["Ru", 4.03, -5.45, 1.17], ["Ru", 5.38, -6.3, 3.22], ["Ru", 4.07, -5.46, 5.38], ["Ru", 5.41, -6.27, 7.52], ["Ru", 4.07, -5.49, 9.66], ["Ru", 5.41, -6.27, 11.81], ["Ru", 9.48, -14.88, 5.36], ["Ru", 10.78, -15.66, 7.52], ["Ru", -2.76, -12.49, 5.35], ["Ru", 3.99, -3.87, -1.01], ["Ru", 2.69, -3.12, 1.1], ["Ru", 4.02, -3.9, 3.25], ["Ru", 2.71, -3.13, 5.37], ["Ru", 4.06, -3.92, 7.53], ["Ru", 8.16, -12.59, 1.07], ["Ru", 9.48, -13.3, 3.22], ["Ru", 1.35, -0.77, 1.06], ["Ru", 2.7, -1.57, 3.17], ["Ru", 6.84, -10.13, -3.31], ["Ru", 8.15, -11.04, -1.12], ["Ru", 0.02, -17.21, 1.05], ["Ru", 6.76, -8.61, -5.43], ["Ru", 10.82, -12.54, 5.39], ["Ru", 1.32, -13.28, -1.08], ["Ru", 10.86, -10.99, 3.27], ["Ru", 9.48, -10.17, 5.35], ["Ru", 10.79, -11.02, 7.52], ["Ru", 9.48, -10.17, 9.64], ["Ru", -0.01, -10.94, 3.2], ["Ru", 8.1, -7.79, -3.3], ["Ru", 8.07, -7.76, 1.11], ["Ru", 9.45, -8.57, 3.25], ["Ru", 8.12, -7.81, 5.4], ["Ru", 9.41, -8.64, 7.51], ["Ru", 8.13, -7.83, 9.67], ["Ru", -1.36, -8.62, 3.24], ["Ru", 1.43, -14.9, 5.27], ["Ru", 8.17, -6.2, -1.1], ["Ru", 6.77, -5.47, 1.1], ["Ru", 8.15, -6.3, 3.24], ["Ru", 6.76, -5.51, 5.43], ["Ru", 8.05, -6.27, 7.55], ["Ru", 6.78, -5.47, 9.69], ["Ru", 8.09, -6.32, 11.84], ["Ru", 12.17, -14.85, 5.3], ["Ru", 5.4, -3.12, 1.0], ["Ru", 5.39, -3.12, 5.39], ["Ru", 6.77, -3.92, 7.48], ["Ru", 10.85, -12.59, 1.06], ["Ru", 12.14, -13.31, 3.19], ["Ru", -1.35, -10.17, 9.68], ["Ru", 5.41, -1.51, 3.21], ["Ru", 9.49, -10.21, -3.29], ["Ru", 10.89, -10.99, -1.11], ["Ru", 12.19, -10.21, 5.31], ["Ru", 2.68, -11.03, -1.04], ["Ru", 10.88, -7.76, 1.12], ["Ru", 12.18, -8.63, 3.21], ["Ru", 10.81, -7.83, 5.27], ["Ru", 9.48, -5.48, 1.08], ["Ru", 10.83, -6.23, 3.24], ["Ru", 9.42, -5.44, 5.3], ["Ru", 9.47, -5.48, 9.66], ["Ru", 0.03, -6.31, 3.23], ["Ru", 2.74, -12.52, 9.63], ["Ru", 9.54, -3.89, 3.2], ["Ru", 8.16, -3.1, 5.43], ["Ru", 9.45, -3.85, 7.54], ["Ru", 8.07, -3.09, 9.61], ["Ru", 6.76, -0.76, 5.36], ["Ru", 8.12, -1.53, 7.5], ["Ru", 12.24, -10.15, 1.03], ["Ru", 13.52, -10.91, 3.17], ["Ru", 5.47, -17.19, 5.28], ["Ru", 12.25, -8.62, -1.09], ["Ru", 13.54, -7.82, 1.07], ["Ru", 4.06, -8.61, -5.44], ["Ru", 6.79, -14.85, 9.67], ["Ru", 13.54, -6.27, 3.15], ["Ru", 12.22, -5.46, 5.29], ["Ru", 2.73, -6.22, -1.07], ["Ru", 10.82, -3.17, 5.38], ["Ru", 1.37, -3.86, -1.08], ["Ru", 4.07, -10.16, 13.95], ["Ru", 10.84, -1.55, 7.5], ["Ru", 14.9, -10.19, 1.05], ["Ru", 5.44, -10.9, -5.37]]}, "run_times": ["relaxations with the learned potential PET-MAD, and not DFT, 4 runs (192 atoms): 35 to 42 s each on 4 vCPUs (AMD EPYC).", "PBEsol relaxation, in VASP, 4 runs (192 atoms): 1,174 to 2,718 s each on 32 vCPUs (AMD EPYC, Intel Xeon).", "r²SCAN single point with optical matrix elements, in VASP, 6 runs (192 atoms): 1,785 to 5,077 s each on 32 vCPUs (AMD EPYC, Intel Xeon).", "PBEsol single point with optical matrix elements, in VASP, 6 runs (192 atoms): 1,512 to 3,573 s each on 32 vCPUs (AMD EPYC).", "LDA single point with optical matrix elements, in VASP, 6 runs (192 atoms): 1,938 to 9,181 s each on 32 vCPUs (AMD EPYC)."]}